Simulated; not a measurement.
{"material": "amorphous Mg₀.₆Al₀.₄O₀.₈₇N₀.₂₂ on 4H-SiC", "family": "amorphous insulators on GaN and silicon carbide", "design": {"channel": "4H-SiC", "host": "Mg", "guest": "Al", "share": 0.4, "nitrogen": 0.2}, "what": "one periodic stack of amorphous Mg₀.₆Al₀.₄O₀.₈₇N₀.₂₂ and 4H-SiC(0001), with two interfaces", "formula": "Al24Mg36C120H24N16O60Si120", "method": "Quenched from the melt with the learned potential PET-MAD, and partly relaxed in r²SCAN with the channel's inner planes held. The barriers use this stack's line-up, HSE06 edges for the channel, and dielectric-dependent PBE0 edges for the vibrating glass. The channel is two mirrored halves, whose backs are capped with hydrogen and face each other across a gap.", "check_against_measurements": {"summary": "Barriers for holes were compared with 18 photoemission values from three groups, mostly of simple oxides on GaN. A change of insulator within one group's values was 0.63 eV off, against 1.03 eV for predicting no change, but among the metal oxides alone it was hardly better than predicting no change. Barriers for electrons failed the same check (1.6 eV off, no better than no change), and oxynitrides, the interface's own dipole and the other properties are unchecked.", "properties": {"barrier for holes": {"bar": "missed, with an error in a change of 0.63 eV, where 0.5 was allowed and predicting no change gives 1.03", "least_change_taken_as_resolved": "0.65 eV"}}, "failed": {"barrier for electrons": "an error in a change of 1.63 eV, against a bar of 0.50 and 1.60 for predicting no change"}}, "known_limit": "Against 12 measured cases on GaN and SiC, ten of this method's conduction edges were within about 0.8 eV, as often high as low. MgO's was about 3 eV too low, and that of an oxide of Al and Ti 1.5 eV too high. So a change in the barrier for electrons between insulators was no better than predicting none.", "caveats": ["By our own rule, a cell is partly crystallised if its cations' strongest Bragg peak is over half a perfect crystal's. Glassy ones have 0.15 to 0.4 of it, and some lie between.", "The hybrid's gaps of these glasses can miss those of real films by about 2 eV either way. Silica's is 9.9 eV against a measured 8.9 (Afanas'ev and Stesmans, 2000), and MgO's barriers on GaN are 2.3 eV for holes and 0.1 for electrons, against a measured 1.2 and 2.8 (Supardan and colleagues, 2019)."], "why_null": "On GaN, this method put the conduction edge about 3 eV too low for MgO, and 1.5 eV too high for an oxide of Al and Ti, so it gives no barrier for electrons for insulators like those.", "quench_ps": 13.8, "partly_crystallised": false, "strongest_bragg_peak_of_the_cations": 0.289, "barriers_ev": {"electrons": null, "holes": 1.925}, "r2scan_gap_at_one_k_point_ev": 2.506, "largest_force_left_ev_angstrom": 0.07, "structure_from_learned_potential": {"lattice_angstrom": [[9.228, 5.328, 0.0], [-9.228, 5.328, 0.0], [0.0, 0.0, 45.253]], "sites_fractional": [["Si", 0.0034, 0.5046, 0.6044], ["Si", 0.1713, 0.8361, 0.6065], ["Si", 0.0006, 0.0016, 0.6085], ["Si", 0.1733, 0.3387, 0.6049], ["Si", 0.338, 0.6683, 0.6038], ["Si", 0.3422, 0.1671, 0.6055], ["Si", 0.5017, 0.5011, 0.6078], ["Si", 0.6706, 0.8329, 0.6066], ["Si", 0.5064, 0.0023, 0.6038], ["Si", 0.6717, 0.3353, 0.6049], ["Si", 0.8365, 0.6689, 0.6072], ["Si", 0.836, 0.1675, 0.6056], ["C", 0.1706, 0.67, 0.5916], ["C", 0.3372, 0.9999, 0.5916], ["C", 0.1716, 0.1681, 0.5933], ["C", 0.3372, 0.5023, 0.5912], ["C", 0.5047, 0.8346, 0.5911], ["C", 0.5047, 0.335, 0.592], ["C", 0.6699, 0.6668, 0.5926], ["C", 0.8364, 0.0007, 0.592], ["C", 0.6707, 0.1693, 0.591], ["C", 0.8362, 0.5028, 0.5918], ["C", 0.0038, 0.8359, 0.5933], ["C", 0.0039, 0.336, 0.5919], ["Si", 0.1672, 0.6675, 0.5497], ["Si", 0.3335, 0.9998, 0.5498], ["Si", 0.1671, 0.1665, 0.5506], ["Si", 0.3342, 0.5003, 0.5497], ["Si", 0.5012, 0.8335, 0.5496], ["Si", 0.5008, 0.3339, 0.5502], ["Si", 0.6674, 0.6667, 0.5507], ["Si", 0.8339, 0.9996, 0.5504], ["Si", 0.6673, 0.1671, 0.5495], ["Si", 0.8333, 0.5007, 0.5499], ["Si", 0.0002, 0.8339, 0.5508], ["Si", 0.0006, 0.3336, 0.5499], ["C", 0.1667, 0.5, 0.5361], ["C", 0.3333, 0.8333, 0.5361], ["C", 0.1667, 1.0, 0.5361], ["C", 0.3333, 0.3333, 0.5361], ["C", 0.5, 0.6667, 0.5361], ["C", 0.5, 0.1667, 0.5361], ["C", 0.6667, 0.5, 0.5361], ["C", 0.8333, 0.8333, 0.5361], ["C", 0.6667, 1.0, 0.5361], ["C", 0.8333, 0.3333, 0.5361], ["C", 0.0, 0.6667, 0.5361], ["C", 0.0, 0.1667, 0.5361], ["Si", 0.1667, 0.5, 0.4943], ["Si", 0.3333, 0.8333, 0.4943], ["Si", 0.1667, 1.0, 0.4943], ["Si", 0.3333, 0.3333, 0.4943], ["Si", 0.5, 0.6667, 0.4943], ["Si", 0.5, 0.1667, 0.4943], ["Si", 0.6667, 0.5, 0.4943], ["Si", 0.8333, 0.8333, 0.4943], ["Si", 0.6667, 1.0, 0.4943], ["Si", 0.8333, 0.3333, 0.4943], ["Si", 0.0, 0.6667, 0.4943], ["Si", 0.0, 0.1667, 0.4943], ["C", 0.1667, 0.6667, 0.4804], ["C", 0.3333, 0.0, 0.4804], ["C", 0.1667, 0.1667, 0.4804], ["C", 0.3333, 0.5, 0.4804], ["C", 0.5, 0.8333, 0.4804], ["C", 0.5, 0.3333, 0.4804], ["C", 0.6667, 0.6667, 0.4804], ["C", 0.8333, 0.0, 0.4804], ["C", 0.6667, 0.1667, 0.4804], ["C", 0.8333, 0.5, 0.4804], ["C", 0.0, 0.8333, 0.4804], ["C", 0.0, 0.3333, 0.4804], ["Si", 0.1667, 0.6667, 0.4386], ["Si", 0.3333, 0.0, 0.4386], ["Si", 0.1667, 0.1667, 0.4386], ["Si", 0.3333, 0.5, 0.4386], ["Si", 0.5, 0.8333, 0.4386], ["Si", 0.5, 0.3333, 0.4386], ["Si", 0.6667, 0.6667, 0.4386], ["Si", 0.8333, 0.0, 0.4386], ["Si", 0.6667, 0.1667, 0.4386], ["Si", 0.8333, 0.5, 0.4386], ["Si", 0.0, 0.8333, 0.4386], ["Si", 0.0, 0.3333, 0.4386], ["C", 1.0, 0.5, 0.4249], ["C", 0.1667, 0.8333, 0.4249], ["C", 0.0, 0.0, 0.4249], ["C", 0.1667, 0.3333, 0.4249], ["C", 0.3333, 0.6667, 0.4249], ["C", 0.3333, 0.1667, 0.4249], ["C", 0.5, 0.5, 0.4249], ["C", 0.6667, 0.8333, 0.4249], ["C", 0.5, 1.0, 0.4249], ["C", 0.6667, 0.3333, 0.4249], ["C", 0.8333, 0.6667, 0.4249], ["C", 0.8333, 0.1667, 0.4249], ["Si", 1.0, 0.5, 0.383], ["Si", 0.1667, 0.8333, 0.383], ["Si", 0.0, 0.0, 0.383], ["Si", 0.1667, 0.3333, 0.383], ["Si", 0.3333, 0.6667, 0.383], ["Si", 0.3333, 0.1667, 0.383], ["Si", 0.5, 0.5, 0.383], ["Si", 0.6667, 0.8333, 0.383], ["Si", 0.5, 1.0, 0.383], ["Si", 0.6667, 0.3333, 0.383], ["Si", 0.8333, 0.6667, 0.383], ["Si", 0.8333, 0.1667, 0.383], ["C", 0.1667, 0.6667, 0.3691], ["C", 0.3333, 0.0, 0.3691], ["C", 0.1667, 0.1667, 0.3691], ["C", 0.3333, 0.5, 0.3691], ["C", 0.5, 0.8333, 0.3691], ["C", 0.5, 0.3333, 0.3691], ["C", 0.6667, 0.6667, 0.3691], ["C", 0.8333, 0.0, 0.3691], ["C", 0.6667, 0.1667, 0.3691], ["C", 0.8333, 0.5, 0.3691], ["C", 0.0, 0.8333, 0.3691], ["C", 0.0, 0.3333, 0.3691], ["H", 0.1667, 0.6667, 0.3454], ["H", 0.3333, 0.0, 0.3454], ["H", 0.1667, 0.1667, 0.3454], ["H", 0.3333, 0.5, 0.3454], ["H", 0.5, 0.8333, 0.3454], ["H", 0.5, 0.3333, 0.3454], ["H", 0.6667, 0.6667, 0.3454], ["H", 0.8333, 0.0, 0.3454], ["H", 0.6667, 0.1667, 0.3454], ["H", 0.8333, 0.5, 0.3454], ["H", 0.0, 0.8333, 0.3454], ["H", 0.0, 0.3333, 0.3454], ["Si", 0.9977, 0.5041, 0.0], ["Si", 0.1666, 0.8381, 0.9998], ["Si", 0.0014, 0.007, 0.9993], ["Si", 0.1624, 0.3338, 0.0], ["Si", 0.3252, 0.6678, 0.9988], ["Si", 0.3322, 0.1729, 0.0011], ["Si", 0.4957, 0.5019, 0.9982], ["Si", 0.6633, 0.8331, 0.0016], ["Si", 0.5001, 0.0024, 0.9988], ["Si", 0.6636, 0.3378, 0.0005], ["Si", 0.8325, 0.6727, 0.9986], ["Si", 0.8336, 0.1754, 0.9999], ["C", 0.1645, 0.6715, 0.014], ["C", 0.3338, 0.0037, 0.0131], ["C", 0.1645, 0.1695, 0.0146], ["C", 0.33, 0.5026, 0.0126], ["C", 0.4955, 0.8337, 0.0132], ["C", 0.4985, 0.3384, 0.014], ["C", 0.6642, 0.6669, 0.0138], ["C", 0.8322, 0.0038, 0.0131], ["C", 0.6641, 0.1695, 0.0136], ["C", 0.8306, 0.5048, 0.0137], ["C", 0.9997, 0.8383, 0.0126], ["C", 0.9996, 0.3375, 0.0146], ["Si", 0.1664, 0.6674, 0.0556], ["Si", 0.3337, 0.0004, 0.0554], ["Si", 0.1659, 0.167, 0.0559], ["Si", 0.3328, 0.5006, 0.0551], ["Si", 0.4987, 0.8332, 0.0554], ["Si", 0.5001, 0.3347, 0.0556], ["Si", 0.6661, 0.6659, 0.0555], ["Si", 0.8336, 0.001, 0.0554], ["Si", 0.6662, 0.167, 0.0555], ["Si", 0.8328, 0.501, 0.0554], ["Si", 0.9998, 0.834, 0.0552], ["Si", 0.0, 0.334, 0.0557], ["C", 0.1667, 0.5, 0.0694], ["C", 0.3333, 0.8333, 0.0694], ["C", 0.1667, 1.0, 0.0694], ["C", 0.3333, 0.3333, 0.0694], ["C", 0.5, 0.6667, 0.0694], ["C", 0.5, 0.1667, 0.0694], ["C", 0.6667, 0.5, 0.0694], ["C", 0.8333, 0.8333, 0.0694], ["C", 0.6667, 1.0, 0.0694], ["C", 0.8333, 0.3333, 0.0694], ["C", 0.0, 0.6667, 0.0694], ["C", 0.0, 0.1667, 0.0694], ["Si", 0.1667, 0.5, 0.1113], ["Si", 0.3333, 0.8333, 0.1113], ["Si", 0.1667, 1.0, 0.1113], ["Si", 0.3333, 0.3333, 0.1113], ["Si", 0.5, 0.6667, 0.1113], ["Si", 0.5, 0.1667, 0.1113], ["Si", 0.6667, 0.5, 0.1113], ["Si", 0.8333, 0.8333, 0.1113], ["Si", 0.6667, 1.0, 0.1113], ["Si", 0.8333, 0.3333, 0.1113], ["Si", 0.0, 0.6667, 0.1113], ["Si", 0.0, 0.1667, 0.1113], ["C", 0.1667, 0.6667, 0.1252], ["C", 0.3333, 0.0, 0.1252], ["C", 0.1667, 0.1667, 0.1252], ["C", 0.3333, 0.5, 0.1252], ["C", 0.5, 0.8333, 0.1252], ["C", 0.5, 0.3333, 0.1252], ["C", 0.6667, 0.6667, 0.1252], ["C", 0.8333, 0.0, 0.1252], ["C", 0.6667, 0.1667, 0.1252], ["C", 0.8333, 0.5, 0.1252], ["C", 0.0, 0.8333, 0.1252], ["C", 0.0, 0.3333, 0.1252], ["Si", 0.1667, 0.6667, 0.1669], ["Si", 0.3333, 0.0, 0.1669], ["Si", 0.1667, 0.1667, 0.1669], ["Si", 0.3333, 0.5, 0.1669], ["Si", 0.5, 0.8333, 0.1669], ["Si", 0.5, 0.3333, 0.1669], ["Si", 0.6667, 0.6667, 0.1669], ["Si", 0.8333, 0.0, 0.1669], ["Si", 0.6667, 0.1667, 0.1669], ["Si", 0.8333, 0.5, 0.1669], ["Si", 0.0, 0.8333, 0.1669], ["Si", 0.0, 0.3333, 0.1669], ["C", 1.0, 0.5, 0.1807], ["C", 0.1667, 0.8333, 0.1807], ["C", 0.0, 0.0, 0.1807], ["C", 0.1667, 0.3333, 0.1807], ["C", 0.3333, 0.6667, 0.1807], ["C", 0.3333, 0.1667, 0.1807], ["C", 0.5, 0.5, 0.1807], ["C", 0.6667, 0.8333, 0.1807], ["C", 0.5, 1.0, 0.1807], ["C", 0.6667, 0.3333, 0.1807], ["C", 0.8333, 0.6667, 0.1807], ["C", 0.8333, 0.1667, 0.1807], ["Si", 1.0, 0.5, 0.2226], ["Si", 0.1667, 0.8333, 0.2226], ["Si", 0.0, 0.0, 0.2226], ["Si", 0.1667, 0.3333, 0.2226], ["Si", 0.3333, 0.6667, 0.2226], ["Si", 0.3333, 0.1667, 0.2226], ["Si", 0.5, 0.5, 0.2226], ["Si", 0.6667, 0.8333, 0.2226], ["Si", 0.5, 1.0, 0.2226], ["Si", 0.6667, 0.3333, 0.2226], ["Si", 0.8333, 0.6667, 0.2226], ["Si", 0.8333, 0.1667, 0.2226], ["C", 0.1667, 0.6667, 0.2365], ["C", 0.3333, 0.0, 0.2365], ["C", 0.1667, 0.1667, 0.2365], ["C", 0.3333, 0.5, 0.2365], ["C", 0.5, 0.8333, 0.2365], ["C", 0.5, 0.3333, 0.2365], ["C", 0.6667, 0.6667, 0.2365], ["C", 0.8333, 0.0, 0.2365], ["C", 0.6667, 0.1667, 0.2365], ["C", 0.8333, 0.5, 0.2365], ["C", 0.0, 0.8333, 0.2365], ["C", 0.0, 0.3333, 0.2365], ["H", 0.1667, 0.6667, 0.2601], ["H", 0.3333, 0.0, 0.2601], ["H", 0.1667, 0.1667, 0.2601], ["H", 0.3333, 0.5, 0.2601], ["H", 0.5, 0.8333, 0.2601], ["H", 0.5, 0.3333, 0.2601], ["H", 0.6667, 0.6667, 0.2601], ["H", 0.8333, 0.0, 0.2601], ["H", 0.6667, 0.1667, 0.2601], ["H", 0.8333, 0.5, 0.2601], ["H", 0.0, 0.8333, 0.2601], ["H", 0.0, 0.3333, 0.2601], ["O", 0.2148, 0.7177, 0.8581], ["O", 0.5597, 0.1624, 0.6907], ["N", 0.7682, 0.0189, 0.6994], ["O", 0.3633, 0.1965, 0.852], ["Al", 0.4673, 0.9945, 0.9244], ["O", 0.8601, 0.7994, 0.6984], ["Mg", 0.6951, 0.3378, 0.719], ["N", 0.9925, 0.5093, 0.9629], ["O", 0.6247, 0.0203, 0.9067], ["Mg", 0.8878, 0.2111, 0.719], ["Al", 0.3476, 0.7282, 0.8832], ["Mg", 0.4879, 0.1554, 0.7678], ["N", 0.9895, 0.0604, 0.8047], ["N", 0.4908, 0.4944, 0.6446], ["Al", 0.815, 0.9576, 0.825], ["Mg", 0.8465, 0.5127, 0.6685], ["Mg", 0.5897, 0.0157, 0.8392], ["Mg", 0.1438, 0.8169, 0.8875], ["Al", 0.3789, 0.3679, 0.8618], ["O", 0.1794, 0.8371, 0.6434], ["O", 0.0956, 0.8799, 0.8475], ["O", 0.4304, 0.1315, 0.917], ["Al", 0.1275, 0.3971, 0.884], ["O", 0.8054, 0.8382, 0.8543], ["N", 0.653, 0.2446, 0.8477], ["Al", 0.5018, 0.8351, 0.6571], ["O", 0.4971, 0.5339, 0.8454], ["Al", 0.8307, 0.3541, 0.9483], ["O", 0.0143, 0.0257, 0.9623], ["O", 0.2432, 0.3628, 0.7808], ["Mg", 0.1533, 0.0744, 0.8657], ["O", 0.4973, 0.3991, 0.8948], ["Al", 0.7023, 0.1987, 0.6649], ["Mg", 0.2258, 0.028, 0.9393], ["N", 0.5549, 0.573, 0.7661], ["O", 0.0248, 0.3002, 0.9133], ["O", 0.0324, 0.1138, 0.7294], ["Mg", 0.479, 0.6868, 0.8266], ["O", 0.8412, 0.6671, 0.6438], ["O", 0.8242, 0.6946, 0.9621], ["N", 0.9954, 0.0066, 0.6469], ["Al", 0.1385, 0.6697, 0.9454], ["Mg", 0.918, 0.8786, 0.9276], ["O", 0.0436, 0.6427, 0.911], ["O", 0.3503, 0.1578, 0.6423], ["Mg", 0.698, 0.9977, 0.9454], ["O", 0.0072, 0.5146, 0.6409], ["O", 0.2988, 0.6678, 0.805], ["O", 0.4134, 0.2783, 0.7449], ["O", 0.5417, 0.8402, 0.7485], ["Al", 0.9936, 0.1792, 0.9436], ["Mg", 0.5663, 0.258, 0.8864], ["Al", 0.865, 0.9414, 0.72], ["Mg", 0.3942, 0.8459, 0.775], ["O", 0.6593, 0.8232, 0.965], ["Mg", 0.2399, 0.152, 0.7198], ["O", 0.6665, 0.339, 0.9637], ["Mg", 0.0649, 0.1949, 0.7689], ["Mg", 0.1879, 0.1765, 0.658], ["O", 0.6782, 0.3311, 0.6421], ["O", 0.1705, 0.8392, 0.9625], ["O", 0.5236, 0.3263, 0.7975], ["O", 0.6485, 0.8489, 0.8054], ["Mg", 0.51, 0.3338, 0.666], ["Mg", 0.4904, 0.3242, 0.9404], ["Al", 0.4179, 0.3877, 0.7763], ["Al", 0.9064, 0.7542, 0.8436], ["Al", 0.2172, 0.8581, 0.7309], ["O", 0.1035, 0.9635, 0.9047], ["O", 0.9855, 0.4289, 0.865], ["O", 0.5142, 0.0004, 0.6408], ["Al", 0.8704, 0.3659, 0.7685], ["O", 0.868, 0.7046, 0.8069], ["N", 0.4943, 0.5061, 0.9595], ["N", 0.9637, 0.3687, 0.8053], ["O", 0.4765, 0.6079, 0.6959], ["O", 0.2067, 0.9671, 0.699], ["Al", 0.028, 0.2165, 0.8283], ["N", 0.8333, 0.1194, 0.8475], ["O", 0.0173, 0.6369, 0.6973], ["O", 0.1569, 0.3223, 0.9634], ["N", 0.1748, 0.2989, 0.8571], ["O", 0.8177, 0.4931, 0.7557], ["N", 0.6657, 0.8371, 0.6449], ["Al", 0.0928, 0.5424, 0.7178], ["Al", 0.6354, 0.7713, 0.7682], ["Al", 0.8346, 0.2935, 0.8376], ["O", 0.5107, 0.9934, 0.9623], ["O", 0.7021, 0.7283, 0.9114], ["O", 0.6678, 0.4795, 0.6961], ["Mg", 0.1793, 0.6707, 0.6641], ["O", 0.8641, 0.0273, 0.9175], ["Mg", 0.7055, 0.89, 0.887], ["O", 0.1783, 0.4996, 0.6876], ["Mg", 0.6467, 0.5915, 0.8778], ["N", 0.8402, 0.1904, 0.9621], ["O", 0.512, 0.8164, 0.8627], ["Mg", 0.3659, 0.005, 0.6707], ["O", 0.3215, 0.8314, 0.9111], ["O", 0.3458, 0.6787, 0.6407], ["O", 0.179, 0.3477, 0.6421], ["O", 0.0694, 0.8382, 0.7514], ["Mg", 0.8257, 0.1789, 0.8951], ["O", 0.2974, 0.6588, 0.962], ["N", 0.2269, 0.6824, 0.7415], ["Mg", 0.7097, 0.5371, 0.7872], ["Mg", 0.6684, 0.6628, 0.6699], ["Mg", 0.3089, 0.4985, 0.9421], ["N", 0.833, 0.1688, 0.6433], ["Mg", 0.8985, 0.682, 0.7289], ["O", 0.8401, 0.6031, 0.8683], ["Al", 0.8241, 0.0035, 0.6607], ["O", 0.783, 0.351, 0.9094], ["O", 0.8478, 0.3351, 0.69], ["O", 0.7161, 0.2117, 0.7501], ["Al", 0.9072, 0.5105, 0.8896], ["Mg", 0.5725, 0.0069, 0.7208], ["O", 0.8126, 0.8504, 0.7544], ["N", 0.4367, 0.0179, 0.8088], ["Mg", 0.2556, 0.868, 0.828], ["O", 0.4116, 0.8475, 0.6885], ["Al", 0.3407, 0.4758, 0.6705], ["Al", 0.4903, 0.1977, 0.8262], ["Mg", 0.5122, 0.4795, 0.7219], ["Mg", 0.9704, 0.8795, 0.7815], ["Mg", 0.2028, 0.5236, 0.7726], ["Al", 0.6555, 0.6689, 0.9481], ["O", 0.2852, 0.5513, 0.8984], ["O", 0.0148, 0.3864, 0.7436], ["O", 0.3173, 0.3092, 0.6892], ["O", 0.3933, 0.9846, 0.744], ["Mg", 0.4041, 0.7096, 0.7188], ["Mg", 0.1215, 0.5534, 0.8301], ["Mg", 0.0107, 0.3536, 0.6607], ["Mg", 0.0205, 0.8479, 0.6699], ["O", 0.3334, 0.1823, 0.9656]]}, "structure_after_r2scan": {"lattice_angstrom": [[9.228, 5.328, 0.0], [-9.228, 5.328, 0.0], [0.0, 0.0, 45.253]], "sites_fractional": [["Si", 0.0023, 0.5016, 0.6044], ["Si", 0.1702, 0.8334, 0.6064], ["Si", 0.9995, 0.9989, 0.6085], ["Si", 0.1723, 0.3368, 0.6049], ["Si", 0.3366, 0.666, 0.6037], ["Si", 0.3413, 0.1645, 0.6055], ["Si", 0.5002, 0.4981, 0.6079], ["Si", 0.6695, 0.8304, 0.6066], ["Si", 0.505, 0.0, 0.6037], ["Si", 0.6707, 0.3328, 0.6048], ["Si", 0.8357, 0.6659, 0.6071], ["Si", 0.8346, 0.1646, 0.6056], ["C", 0.1694, 0.6675, 0.5915], ["C", 0.3362, 0.9976, 0.5916], ["C", 0.1709, 0.1662, 0.5934], ["C", 0.3364, 0.5004, 0.5912], ["C", 0.5036, 0.8326, 0.5911], ["C", 0.5039, 0.3329, 0.5921], ["C", 0.669, 0.6644, 0.5927], ["C", 0.8355, 0.9985, 0.592], ["C", 0.6697, 0.167, 0.591], ["C", 0.8354, 0.5004, 0.5918], ["C", 0.0029, 0.8336, 0.5933], ["C", 0.0028, 0.3335, 0.5919], ["Si", 0.1669, 0.667, 0.5498], ["Si", 0.3334, 0.9994, 0.5498], ["Si", 0.1671, 0.1662, 0.5507], ["Si", 0.3341, 0.5, 0.5498], ["Si", 0.501, 0.8331, 0.5496], ["Si", 0.5007, 0.3336, 0.5503], ["Si", 0.6672, 0.6662, 0.5507], ["Si", 0.8338, 0.9992, 0.5504], ["Si", 0.6671, 0.1667, 0.5496], ["Si", 0.8332, 0.5003, 0.55], ["Si", 0.0001, 0.8335, 0.5508], ["Si", 0.0004, 0.3332, 0.55], ["C", 0.1667, 0.5, 0.5361], ["C", 0.3333, 0.8333, 0.5361], ["C", 0.1667, 1.0, 0.5361], ["C", 0.3333, 0.3333, 0.5361], ["C", 0.5, 0.6667, 0.5361], ["C", 0.5, 0.1667, 0.5361], ["C", 0.6667, 0.5, 0.5361], ["C", 0.8333, 0.8333, 0.5361], ["C", 0.6667, 1.0, 0.5361], ["C", 0.8333, 0.3333, 0.5361], ["C", 0.0, 0.6667, 0.5361], ["C", 0.0, 0.1667, 0.5361], ["Si", 0.1667, 0.5, 0.4943], ["Si", 0.3333, 0.8333, 0.4943], ["Si", 0.1667, 1.0, 0.4943], ["Si", 0.3333, 0.3333, 0.4943], ["Si", 0.5, 0.6667, 0.4943], ["Si", 0.5, 0.1667, 0.4943], ["Si", 0.6667, 0.5, 0.4943], ["Si", 0.8333, 0.8333, 0.4943], ["Si", 0.6667, 1.0, 0.4943], ["Si", 0.8333, 0.3333, 0.4943], ["Si", 0.0, 0.6667, 0.4943], ["Si", 0.0, 0.1667, 0.4943], ["C", 0.1667, 0.6667, 0.4804], ["C", 0.3333, 0.0, 0.4804], ["C", 0.1667, 0.1667, 0.4804], ["C", 0.3333, 0.5, 0.4804], ["C", 0.5, 0.8333, 0.4804], ["C", 0.5, 0.3333, 0.4804], ["C", 0.6667, 0.6667, 0.4804], ["C", 0.8333, 0.0, 0.4804], ["C", 0.6667, 0.1667, 0.4804], ["C", 0.8333, 0.5, 0.4804], ["C", 0.0, 0.8333, 0.4804], ["C", 0.0, 0.3333, 0.4804], ["Si", 0.1667, 0.6667, 0.4386], ["Si", 0.3333, 0.0, 0.4386], ["Si", 0.1667, 0.1667, 0.4386], ["Si", 0.3333, 0.5, 0.4386], ["Si", 0.5, 0.8333, 0.4386], ["Si", 0.5, 0.3333, 0.4386], ["Si", 0.6667, 0.6667, 0.4386], ["Si", 0.8333, 0.0, 0.4386], ["Si", 0.6667, 0.1667, 0.4386], ["Si", 0.8333, 0.5, 0.4386], ["Si", 0.0, 0.8333, 0.4386], ["Si", 0.0, 0.3333, 0.4386], ["C", 1.0, 0.5, 0.4249], ["C", 0.1667, 0.8333, 0.4249], ["C", 0.0, 0.0, 0.4249], ["C", 0.1667, 0.3333, 0.4249], ["C", 0.3333, 0.6667, 0.4249], ["C", 0.3333, 0.1667, 0.4249], ["C", 0.5, 0.5, 0.4249], ["C", 0.6667, 0.8333, 0.4249], ["C", 0.5, 1.0, 0.4249], ["C", 0.6667, 0.3333, 0.4249], ["C", 0.8333, 0.6667, 0.4249], ["C", 0.8333, 0.1667, 0.4249], ["Si", 1.0, 0.5, 0.383], ["Si", 0.1667, 0.8333, 0.383], ["Si", 0.0, 0.0, 0.383], ["Si", 0.1667, 0.3333, 0.383], ["Si", 0.3333, 0.6667, 0.383], ["Si", 0.3333, 0.1667, 0.383], ["Si", 0.5, 0.5, 0.383], ["Si", 0.6667, 0.8333, 0.383], ["Si", 0.5, 1.0, 0.383], ["Si", 0.6667, 0.3333, 0.383], ["Si", 0.8333, 0.6667, 0.383], ["Si", 0.8333, 0.1667, 0.383], ["C", 0.1667, 0.6667, 0.3691], ["C", 0.3333, 0.0, 0.3691], ["C", 0.1667, 0.1667, 0.3691], ["C", 0.3333, 0.5, 0.3691], ["C", 0.5, 0.8333, 0.3691], ["C", 0.5, 0.3333, 0.3691], ["C", 0.6667, 0.6667, 0.3691], ["C", 0.8333, 0.0, 0.3691], ["C", 0.6667, 0.1667, 0.3691], ["C", 0.8333, 0.5, 0.3691], ["C", 0.0, 0.8333, 0.3691], ["C", 0.0, 0.3333, 0.3691], ["H", 0.1667, 0.6667, 0.3454], ["H", 0.3333, 0.0, 0.3454], ["H", 0.1667, 0.1667, 0.3454], ["H", 0.3333, 0.5, 0.3454], ["H", 0.5, 0.8333, 0.3454], ["H", 0.5, 0.3333, 0.3454], ["H", 0.6667, 0.6667, 0.3454], ["H", 0.8333, 0.0, 0.3454], ["H", 0.6667, 0.1667, 0.3454], ["H", 0.8333, 0.5, 0.3454], ["H", 0.0, 0.8333, 0.3454], ["H", 0.0, 0.3333, 0.3454], ["Si", 0.996, 0.5003, 0.0001], ["Si", 0.1651, 0.8344, 0.9997], ["Si", 0.0004, 0.0034, 0.9995], ["Si", 0.1609, 0.3301, 0.0003], ["Si", 0.3239, 0.6648, 0.999], ["Si", 0.3306, 0.1691, 0.0009], ["Si", 0.4941, 0.4979, 0.9983], ["Si", 0.6617, 0.8294, 0.0015], ["Si", 0.4986, 0.999, 0.9989], ["Si", 0.6622, 0.334, 0.0006], ["Si", 0.8312, 0.6695, 0.9988], ["Si", 0.8321, 0.1715, 0.0], ["C", 0.1631, 0.6684, 0.014], ["C", 0.3324, 0.0004, 0.0129], ["C", 0.1636, 0.1665, 0.0147], ["C", 0.3287, 0.4998, 0.0127], ["C", 0.4946, 0.8309, 0.0132], ["C", 0.4971, 0.3347, 0.014], ["C", 0.663, 0.6641, 0.0139], ["C", 0.8308, 0.0003, 0.013], ["C", 0.6628, 0.1664, 0.0137], ["C", 0.8292, 0.5018, 0.0137], ["C", 0.9988, 0.8353, 0.0126], ["C", 0.9983, 0.3344, 0.0147], ["Si", 0.1661, 0.6669, 0.0556], ["Si", 0.3335, 0.9998, 0.0552], ["Si", 0.1658, 0.1665, 0.0559], ["Si", 0.3325, 0.5, 0.0551], ["Si", 0.4984, 0.8325, 0.0553], ["Si", 0.4998, 0.3341, 0.0556], ["Si", 0.6658, 0.6653, 0.0555], ["Si", 0.8334, 0.0004, 0.0553], ["Si", 0.6659, 0.1664, 0.0554], ["Si", 0.8324, 0.5006, 0.0554], ["Si", 0.9997, 0.8335, 0.0552], ["Si", 0.9998, 0.3335, 0.0558], ["C", 0.1667, 0.5, 0.0694], ["C", 0.3333, 0.8333, 0.0694], ["C", 0.1667, 1.0, 0.0694], ["C", 0.3333, 0.3333, 0.0694], ["C", 0.5, 0.6667, 0.0694], ["C", 0.5, 0.1667, 0.0694], ["C", 0.6667, 0.5, 0.0694], ["C", 0.8333, 0.8333, 0.0694], ["C", 0.6667, 1.0, 0.0694], ["C", 0.8333, 0.3333, 0.0694], ["C", 0.0, 0.6667, 0.0694], ["C", 0.0, 0.1667, 0.0694], ["Si", 0.1667, 0.5, 0.1113], ["Si", 0.3333, 0.8333, 0.1113], ["Si", 0.1667, 1.0, 0.1113], ["Si", 0.3333, 0.3333, 0.1113], ["Si", 0.5, 0.6667, 0.1113], ["Si", 0.5, 0.1667, 0.1113], ["Si", 0.6667, 0.5, 0.1113], ["Si", 0.8333, 0.8333, 0.1113], ["Si", 0.6667, 1.0, 0.1113], ["Si", 0.8333, 0.3333, 0.1113], ["Si", 0.0, 0.6667, 0.1113], ["Si", 0.0, 0.1667, 0.1113], ["C", 0.1667, 0.6667, 0.1252], ["C", 0.3333, 0.0, 0.1252], ["C", 0.1667, 0.1667, 0.1252], ["C", 0.3333, 0.5, 0.1252], ["C", 0.5, 0.8333, 0.1252], ["C", 0.5, 0.3333, 0.1252], ["C", 0.6667, 0.6667, 0.1252], ["C", 0.8333, 0.0, 0.1252], ["C", 0.6667, 0.1667, 0.1252], ["C", 0.8333, 0.5, 0.1252], ["C", 0.0, 0.8333, 0.1252], ["C", 0.0, 0.3333, 0.1252], ["Si", 0.1667, 0.6667, 0.1669], ["Si", 0.3333, 0.0, 0.1669], ["Si", 0.1667, 0.1667, 0.1669], ["Si", 0.3333, 0.5, 0.1669], ["Si", 0.5, 0.8333, 0.1669], ["Si", 0.5, 0.3333, 0.1669], ["Si", 0.6667, 0.6667, 0.1669], ["Si", 0.8333, 0.0, 0.1669], ["Si", 0.6667, 0.1667, 0.1669], ["Si", 0.8333, 0.5, 0.1669], ["Si", 0.0, 0.8333, 0.1669], ["Si", 0.0, 0.3333, 0.1669], ["C", 1.0, 0.5, 0.1807], ["C", 0.1667, 0.8333, 0.1807], ["C", 0.0, 0.0, 0.1807], ["C", 0.1667, 0.3333, 0.1807], ["C", 0.3333, 0.6667, 0.1807], ["C", 0.3333, 0.1667, 0.1807], ["C", 0.5, 0.5, 0.1807], ["C", 0.6667, 0.8333, 0.1807], ["C", 0.5, 1.0, 0.1807], ["C", 0.6667, 0.3333, 0.1807], ["C", 0.8333, 0.6667, 0.1807], ["C", 0.8333, 0.1667, 0.1807], ["Si", 1.0, 0.5, 0.2226], ["Si", 0.1667, 0.8333, 0.2226], ["Si", 0.0, 0.0, 0.2226], ["Si", 0.1667, 0.3333, 0.2226], ["Si", 0.3333, 0.6667, 0.2226], ["Si", 0.3333, 0.1667, 0.2226], ["Si", 0.5, 0.5, 0.2226], ["Si", 0.6667, 0.8333, 0.2226], ["Si", 0.5, 1.0, 0.2226], ["Si", 0.6667, 0.3333, 0.2226], ["Si", 0.8333, 0.6667, 0.2226], ["Si", 0.8333, 0.1667, 0.2226], ["C", 0.1667, 0.6667, 0.2365], ["C", 0.3333, 0.0, 0.2365], ["C", 0.1667, 0.1667, 0.2365], ["C", 0.3333, 0.5, 0.2365], ["C", 0.5, 0.8333, 0.2365], ["C", 0.5, 0.3333, 0.2365], ["C", 0.6667, 0.6667, 0.2365], ["C", 0.8333, 0.0, 0.2365], ["C", 0.6667, 0.1667, 0.2365], ["C", 0.8333, 0.5, 0.2365], ["C", 0.0, 0.8333, 0.2365], ["C", 0.0, 0.3333, 0.2365], ["H", 0.1667, 0.6667, 0.2601], ["H", 0.3333, 0.0, 0.2601], ["H", 0.1667, 0.1667, 0.2601], ["H", 0.3333, 0.5, 0.2601], ["H", 0.5, 0.8333, 0.2601], ["H", 0.5, 0.3333, 0.2601], ["H", 0.6667, 0.6667, 0.2601], ["H", 0.8333, 0.0, 0.2601], ["H", 0.6667, 0.1667, 0.2601], ["H", 0.8333, 0.5, 0.2601], ["H", 0.0, 0.8333, 0.2601], ["H", 0.0, 0.3333, 0.2601], ["O", 0.2124, 0.6998, 0.8582], ["O", 0.558, 0.1572, 0.6904], ["N", 0.769, 0.0124, 0.6996], ["O", 0.3591, 0.1842, 0.852], ["Al", 0.464, 0.9853, 0.9245], ["O", 0.8601, 0.7926, 0.6985], ["Mg", 0.691, 0.3294, 0.719], ["N", 0.9895, 0.5034, 0.963], ["O", 0.6212, 0.0116, 0.9066], ["Mg", 0.8856, 0.2047, 0.7193], ["Al", 0.3462, 0.7161, 0.8835], ["Mg", 0.4912, 0.1467, 0.7679], ["N", 0.9897, 0.0487, 0.8057], ["N", 0.4882, 0.4895, 0.6448], ["Al", 0.8124, 0.944, 0.8253], ["Mg", 0.8443, 0.5064, 0.6683], ["Mg", 0.5862, 0.003, 0.8398], ["Mg", 0.1434, 0.8055, 0.8874], ["Al", 0.3748, 0.3559, 0.8618], ["O", 0.178, 0.8328, 0.6433], ["O", 0.0945, 0.8629, 0.8472], ["O", 0.4255, 0.1208, 0.917], ["Al", 0.1261, 0.3877, 0.8844], ["O", 0.805, 0.8261, 0.8546], ["N", 0.6475, 0.23, 0.8479], ["Al", 0.5003, 0.8313, 0.6567], ["O", 0.4935, 0.5216, 0.8451], ["Al", 0.8283, 0.3476, 0.9485], ["O", 0.0128, 0.0207, 0.9624], ["O", 0.2438, 0.3535, 0.7791], ["Mg", 0.1496, 0.059, 0.8648], ["O", 0.4924, 0.3876, 0.8947], ["Al", 0.6995, 0.194, 0.6644], ["Mg", 0.2231, 0.0214, 0.9391], ["N", 0.5537, 0.5632, 0.7662], ["O", 0.0232, 0.2887, 0.9132], ["O", 0.0321, 0.1044, 0.7302], ["Mg", 0.4768, 0.6755, 0.8265], ["O", 0.8399, 0.6622, 0.6438], ["O", 0.8225, 0.69, 0.9622], ["N", 0.9937, 0.0026, 0.6469], ["Al", 0.1361, 0.6626, 0.9456], ["Mg", 0.9159, 0.8707, 0.928], ["O", 0.0425, 0.6321, 0.9109], ["O", 0.3488, 0.154, 0.6422], ["Mg", 0.6957, 0.9918, 0.9455], ["O", 0.0053, 0.5094, 0.6409], ["O", 0.2937, 0.6577, 0.8049], ["O", 0.4189, 0.271, 0.7441], ["O", 0.543, 0.8321, 0.7486], ["Al", 0.9918, 0.1724, 0.944], ["Mg", 0.5617, 0.2466, 0.8864], ["Al", 0.8651, 0.9338, 0.7202], ["Mg", 0.3952, 0.838, 0.7747], ["O", 0.6568, 0.8171, 0.9649], ["Mg", 0.2408, 0.1447, 0.7197], ["O", 0.6649, 0.3334, 0.9639], ["Mg", 0.064, 0.1827, 0.7699], ["Mg", 0.1861, 0.1727, 0.6575], ["O", 0.6772, 0.3277, 0.642], ["O", 0.1682, 0.8327, 0.9623], ["O", 0.5198, 0.3125, 0.7975], ["O", 0.6471, 0.836, 0.8055], ["Mg", 0.5084, 0.3288, 0.6658], ["Mg", 0.4891, 0.3177, 0.9406], ["Al", 0.4182, 0.3769, 0.7757], ["Al", 0.9043, 0.7402, 0.8438], ["Al", 0.2183, 0.8508, 0.7311], ["O", 0.1002, 0.9517, 0.9044], ["O", 0.9809, 0.4152, 0.8652], ["O", 0.5131, 0.9973, 0.6407], ["Al", 0.8688, 0.3573, 0.7684], ["O", 0.8651, 0.6922, 0.8071], ["N", 0.4927, 0.4998, 0.9598], ["N", 0.9556, 0.3541, 0.8052], ["O", 0.4748, 0.6, 0.6962], ["O", 0.2063, 0.9585, 0.6993], ["Al", 0.0217, 0.202, 0.8295], ["N", 0.828, 0.1049, 0.8477], ["O", 0.0159, 0.6292, 0.6973], ["O", 0.1541, 0.3172, 0.9636], ["N", 0.1719, 0.2897, 0.8571], ["O", 0.8147, 0.4834, 0.7556], ["N", 0.6642, 0.8331, 0.645], ["Al", 0.0927, 0.5363, 0.7176], ["Al", 0.6355, 0.7614, 0.7681], ["Al", 0.8285, 0.2795, 0.8377], ["O", 0.5094, 0.9887, 0.9624], ["O", 0.6976, 0.7175, 0.9114], ["O", 0.667, 0.4733, 0.6959], ["Mg", 0.1763, 0.6648, 0.6638], ["O", 0.8602, 0.0174, 0.9177], ["Mg", 0.7044, 0.8799, 0.8872], ["O", 0.1773, 0.4937, 0.6874], ["Mg", 0.6424, 0.5803, 0.8779], ["N", 0.8385, 0.1846, 0.9621], ["O", 0.5102, 0.8044, 0.8629], ["Mg", 0.3641, 0.9997, 0.6703], ["O", 0.3208, 0.8214, 0.9109], ["O", 0.3438, 0.6763, 0.6406], ["O", 0.1773, 0.3445, 0.6421], ["O", 0.0704, 0.8289, 0.7518], ["Mg", 0.8236, 0.1686, 0.8952], ["O", 0.2952, 0.6534, 0.9622], ["N", 0.2279, 0.6762, 0.7412], ["Mg", 0.707, 0.5262, 0.7873], ["Mg", 0.6672, 0.6578, 0.6695], ["Mg", 0.3078, 0.4923, 0.9428], ["N", 0.8309, 0.1642, 0.6434], ["Mg", 0.8992, 0.6759, 0.729], ["O", 0.836, 0.5894, 0.8685], ["Al", 0.8232, 0.9993, 0.6607], ["O", 0.781, 0.3417, 0.9095], ["O", 0.8449, 0.3282, 0.69], ["O", 0.715, 0.202, 0.75], ["Al", 0.9057, 0.4993, 0.8897], ["Mg", 0.5733, 0.9999, 0.7206], ["O", 0.813, 0.8408, 0.7545], ["N", 0.434, 0.0037, 0.8088], ["Mg", 0.2528, 0.8453, 0.8271], ["O", 0.4139, 0.8437, 0.6886], ["Al", 0.3387, 0.4697, 0.6706], ["Al", 0.485, 0.1827, 0.8263], ["Mg", 0.5135, 0.4738, 0.7219], ["Mg", 0.9702, 0.868, 0.782], ["Mg", 0.2059, 0.5164, 0.7716], ["Al", 0.6529, 0.6622, 0.9482], ["O", 0.2844, 0.5403, 0.899], ["O", 0.0133, 0.3813, 0.7433], ["O", 0.3137, 0.302, 0.6892], ["O", 0.3946, 0.9772, 0.744], ["Mg", 0.4053, 0.7046, 0.7186], ["Mg", 0.1165, 0.535, 0.83], ["Mg", 0.008, 0.3482, 0.6608], ["Mg", 0.0181, 0.842, 0.6693], ["O", 0.3307, 0.1766, 0.9654]]}, "definitions": "The barrier for holes is the channel's valence edge less the insulator's, and that for electrons is the insulator's conduction edge less the channel's. By our own rule, the glass's valence edge passes over one filled level for every 20 anions, which in oxides usually puts it 0.2 to 0.7 eV under the highest, and with nitrogen can put it further. Its conduction edge passes over up to as many empty levels that are spread over fewer than ten atoms.", "run_times": ["r²SCAN and HSE06 on the channel's crystal (8 atoms): 8 s on 16 vCPUs (Intel Xeon).", "melt, quench and vibrations of the glass with PET-MAD, 6 runs (136 atoms): 2,741 to 2,899 s each on 4 vCPUs (AMD EPYC).", "r²SCAN relaxation of the glass in the DFT code, 6 runs (136 atoms): 230 to 442 s each on 16 vCPUs (Intel Xeon).", "levels of the glass in the DFT code, once with HSE06 and twice with dielectric-dependent PBE0, 6 runs (136 atoms): 457 to 921 s each on 16 vCPUs (Intel Xeon).", "melt and quench of the insulator on the channel with PET-MAD, 10 runs (304 atoms): 1,150 to 2,002 s each on 16 vCPUs (AMD EPYC).", "r²SCAN relaxation of the stack in the DFT code, 10 runs (400 atoms): 253 to 696 s each on 16 vCPUs (Intel Xeon)."]}